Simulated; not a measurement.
{"conductor": "NiAl (CsCl type)", "boundary": "Σ5 (210)[001] symmetric tilt boundary", "disorientation_deg": 36.9, "guest": "S in place of Al", "series": ["The resistance that guests add to the Σ5 (210)[001] symmetric tilt boundary of NiAl (CsCl type)", "The resistance that S adds to conductors' grain boundaries"], "method": "Landauer transmission at zero bias between two semi-infinite perfect crystals, from plane-wave PAW DFT in our DFT code, in r²SCAN, PBEsol and LAK (the meta-GGA of Lebeda, Aschebrock and Kümmel), all on one structure. The junction's potential comes from a slab of 78 atoms, with about 15 Å or more of each crystal, k-points that span 38 Å or more, a Gaussian smearing of 0.1 eV and no search for lower electronic states. Each crystal's potential comes from a bulk run of its own. The plane waves fade out smoothly around 480 eV in r²SCAN, 360 eV in PBEsol and 570 eV in LAK. The conductance per area, G, is averaged over the electrons' energies at 300 K, with the atoms at rest, and is summed over 1,028 inequivalent k-points in r²SCAN, which the program refined. With G₁ and G₂ the perfect crystals' ballistic conductances, the specific resistance is 1/G − (1/G₁ + 1/G₂)/2, a formula that takes the arriving electrons' directions to be randomised. 1 fΩ m² is 10⁻¹⁵ Ω m². Those sizes and methods are of the cell with 5.45 guests per nm². The clean boundary has the same cutoffs, in its own repeat.", "structure_found_by": "The clean boundary is flat, ordered and at 0 K. 932 trials on interatomic potentials, ranked by the learned potential PET-MAD, proposed its forms, at the crystal's own composition. r²SCAN relaxed the best in a periodic bicrystal, whose boundaries are about 14 Å apart, and this is the lowest that ended soundly, or the simplest that ties with it. It was then set between two perfect crystals at r²SCAN's lattice, which were held at the offset of that bicrystal's grains, and r²SCAN relaxed the 21 Å between them again, in a slab with about 7 Å or more of each. At 1.36 guests per nm², a learned potential proposed the guest's sites, r²SCAN relaxed 6 of them, and the lowest sound one was taken. Each denser cell starts from that site in a smaller repeat, with no new search, so it needn't be the lowest form at its coverage, and whether it would form wasn't calculated. Every cell was relaxed as a bicrystal with guests at one of its two boundaries, whose grains could part and slide, and then between perfect crystals as the clean one was. The guests are an ordered array, and not a random one. The dilute guest had no moment over 0.1 μB, so no cell has spin.", "tests": "On 15 ordered grain boundaries in 11 conductors, 25 Å of each crystal in the slab changed the resistance by at most 0.5%. Relaxing a region about 10 Å thicker around each of those boundaries changed its resistance by at most 2%. As a second code, SIESTA with TBtrans repeated 200 of our smaller ordered boundaries in PBEsol, on the same structures and by the same formula. Of those, 95 had a guest, and 183 were drawn at random. It gave no result on 2 more. Our DFT code's whole resistance differed from SIESTA's by a median 1.3%, and by at most 20%. In seven null tests, in which the guest was the host's own atom in a shaken supercell, the resistance came within 1.5% of the clean boundary's, and our margin for a real change is twice that. Without the refined run, what the guests add in the main method moved by a median 0.2% of the clean boundary's resistance, and by at most 3%, in 51 cells of 19 cases. A null test at copper's coherent twin was then 3.6% off, so without that run the margin is 7% at a boundary that reflects under a tenth.", "lab_check": "We found no usable measurement of what a known amount of an impurity adds to a boundary's resistance. On elemental metals' clean boundaries this method missed its lab check, as in earlier studies, since real polycrystals resisted up to several times as much.", "the_dilute_site": {"about": "In r²SCAN, PBEsol and RPBE, on r²SCAN's structures, scaled to each method's lattice, at a fixed length and at 0 K. A negative energy favours the boundary over the guest's lowest such site in the bulk. In 20 tests, twice the area moved such an energy by about 0.04 eV on average (3 to 6% of the mean size), and by 0.2 eV at most. The lab check above isn't of these energies.", "sort": "in place of Al", "distance_from_the_boundary's_plane_A": 0.85, "segregation_energy_eV": {"r²SCAN": -1.9, "PBEsol": -1.64, "RPBE": -1.56}}, "by_coverage": [{"guests_per_nm2": 1.36, "guests'_spacing_along_their_rows_and_between_those_A": [8.6, 8.6], "doubts": ["Some of these results are doubtful; see the notes after them."], "results": {"r²SCAN": {"specific_resistance_fOhm_m2": 0.809, "conductance_per_fOhm_m2": 0.5577, "perfect_crystal's_ballistic_conductance_per_fOhm_m2": 1.02, "percent_of_channels_reflected": 45.1, "program's_estimate_of_the_k_sum's_error_in_the_conductance_percent": 0.7}, "PBEsol": {"specific_resistance_fOhm_m2": 0.781, "conductance_per_fOhm_m2": 0.5684, "perfect_crystal's_ballistic_conductance_per_fOhm_m2": 1.02, "percent_of_channels_reflected": 44.4, "program's_estimate_of_the_k_sum's_error_in_the_conductance_percent": 0.8}, "LAK": {"specific_resistance_fOhm_m2": 0.84, "conductance_per_fOhm_m2": 0.5474, "perfect_crystal's_ballistic_conductance_per_fOhm_m2": 1.01, "percent_of_channels_reflected": 46.0, "program's_estimate_of_the_k_sum's_error_in_the_conductance_percent": 0.7}}, "clean_boundary's_specific_resistance_fOhm_m2": {"r²SCAN": 0.817, "PBEsol": 0.783, "LAK": 0.851}, "added_resistance_fOhm_m2": {"r²SCAN": -0.008, "PBEsol": -0.002, "LAK": -0.011}, "added_as_percent_of_the_clean": {"r²SCAN": -1, "PBEsol": 0, "LAK": -1}, "agreement": "The change is within our margin of 3% in every method.", "in_r²SCAN": {"guest's_neighbours_within_1.25_times_its_shortest_bonds_A": {"Ni": [2.22, 2.22, 2.36, 2.41, 2.41, 2.42]}, "widening_over_the_clean_boundary_A": -0.01, "grains'_slide_from_the_start_A": 0.0, "largest_change_in_a_distance_under_3.5_A_from_the_start_A": 0.01, "guest's_Bader_charge_e": -0.8}, "notes_on_the_results": {"doubts": ["In r²SCAN and PBEsol and LAK this cell or the clean one lacks the second, refined self-consistent run, so their difference is less sure."]}}, {"guests_per_nm2": 2.73, "guests'_spacing_along_their_rows_and_between_those_A": [5.7, 6.4], "doubts": ["Some of these results are doubtful; see the notes after them."], "results": {"r²SCAN": {"specific_resistance_fOhm_m2": 0.856, "conductance_per_fOhm_m2": 0.5438, "perfect_crystal's_ballistic_conductance_per_fOhm_m2": 1.02, "percent_of_channels_reflected": 46.5, "program's_estimate_of_the_k_sum's_error_in_the_conductance_percent": 0.7}, "PBEsol": {"specific_resistance_fOhm_m2": 0.826, "conductance_per_fOhm_m2": 0.5544, "perfect_crystal's_ballistic_conductance_per_fOhm_m2": 1.02, "percent_of_channels_reflected": 45.8, "program's_estimate_of_the_k_sum's_error_in_the_conductance_percent": 0.8}, "LAK": {"specific_resistance_fOhm_m2": 0.888, "conductance_per_fOhm_m2": 0.5333, "perfect_crystal's_ballistic_conductance_per_fOhm_m2": 1.01, "percent_of_channels_reflected": 47.4, "program's_estimate_of_the_k_sum's_error_in_the_conductance_percent": 0.7}}, "clean_boundary's_specific_resistance_fOhm_m2": {"r²SCAN": 0.817, "PBEsol": 0.783, "LAK": 0.851}, "added_resistance_fOhm_m2": {"r²SCAN": 0.039, "PBEsol": 0.043, "LAK": 0.037}, "added_as_percent_of_the_clean": {"r²SCAN": 5, "PBEsol": 5, "LAK": 4}, "agreement": "All 3 methods with a value have it raise the resistance, by 4% to 5%.", "in_r²SCAN": {"guest's_neighbours_within_1.25_times_its_shortest_bonds_A": {"Ni": [2.21, 2.21, 2.32, 2.41, 2.41, 2.41]}, "widening_over_the_clean_boundary_A": -0.03, "grains'_slide_from_the_start_A": 0.02, "largest_change_in_a_distance_under_3.5_A_from_the_start_A": 0.09, "guest's_Bader_charge_e": -0.81}, "notes_on_the_results": {"doubts": ["In r²SCAN and PBEsol and LAK this cell or the clean one lacks the second, refined self-consistent run, so their difference is less sure."]}}, {"guests_per_nm2": 5.45, "guests'_spacing_along_their_rows_and_between_those_A": [2.9, 6.4], "doubts": ["Some of these results are doubtful; see the notes after them."], "results": {"r²SCAN": {"specific_resistance_fOhm_m2": 0.986, "conductance_per_fOhm_m2": 0.508, "perfect_crystal's_ballistic_conductance_per_fOhm_m2": 1.02, "percent_of_channels_reflected": 50.1, "program's_estimate_of_the_k_sum's_error_in_the_conductance_percent": 0.6}, "PBEsol": {"specific_resistance_fOhm_m2": 0.934, "conductance_per_fOhm_m2": 0.5231, "perfect_crystal's_ballistic_conductance_per_fOhm_m2": 1.02, "percent_of_channels_reflected": 48.8, "program's_estimate_of_the_k_sum's_error_in_the_conductance_percent": 0.6}, "LAK": {"specific_resistance_fOhm_m2": 1.03, "conductance_per_fOhm_m2": 0.4968, "perfect_crystal's_ballistic_conductance_per_fOhm_m2": 1.01, "percent_of_channels_reflected": 51.0, "program's_estimate_of_the_k_sum's_error_in_the_conductance_percent": 0.7}}, "clean_boundary's_specific_resistance_fOhm_m2": {"r²SCAN": 0.817, "PBEsol": 0.783, "LAK": 0.851}, "added_resistance_fOhm_m2": {"r²SCAN": 0.169, "PBEsol": 0.151, "LAK": 0.176}, "added_as_percent_of_the_clean": {"r²SCAN": 21, "PBEsol": 19, "LAK": 21}, "agreement": "All 3 methods with a value have it raise the resistance, by 19% to 21%.", "in_r²SCAN": {"guest's_neighbours_within_1.25_times_its_shortest_bonds_A": {"Ni": [2.2, 2.2, 2.22, 2.4, 2.48, 2.48]}, "widening_over_the_clean_boundary_A": -0.07, "grains'_slide_from_the_start_A": 0.09, "largest_change_in_a_distance_under_3.5_A_from_the_start_A": 0.12, "guest's_Bader_charge_e": -0.64}, "notes_on_the_results": {"doubts": ["In r²SCAN and PBEsol and LAK this cell or the clean one lacks the second, refined self-consistent run, so their difference is less sure."]}}], "the_boundary": {"about": "In r²SCAN, for the clean boundary in the periodic bicrystal. A bond joins unlike atoms within 3.1 Å. An atom is disturbed if its neighbours lie, as a root mean square, over a tenth of the shortest bond from their places in either grain.", "lattice_constants_A": [2.864, 2.864, 2.864], "energy_J_m2": 1.189, "excess_volume_A3_per_A2": 0.34, "repeat's_area_A2": 18.3, "the_boundary's_plane_is": "no mirror or glide plane", "disturbed_atoms_per_nm2": 43.6, "net_bonds_missing_per_nm2": 27.3, "shortest_distances_A": {"bicrystal": {"Al–Al": 2.8, "Al–Ni": 2.37, "Ni–Ni": 2.48}, "bulk": {"Al–Al": 2.86, "Al–Ni": 2.48, "Ni–Ni": 2.86}}}, "structure_at_5.45_guests_per_nm2": {"guest's_place_among_the_atoms_between_counted_from_0": 16, "repeat_in_the_plane_A": [[2.8638, 0.0, 0.0], [0.0, 6.4036, 0.0]], "lower_crystal": {"fills_the_heights_below_A": 4.273, "vectors_A": [[2.8638, 0.0, 0.0], [0.0, 6.4036, 0.0], [0.0, -2.5614, 1.2807]], "atoms_A": [["Ni", -0.717, 4.902, 5.233], ["Al", 0.715, 4.262, 7.154]]}, "atoms_between_A": [["Al", 0.715, 2.982, 4.593], ["Ni", 2.147, 4.901, 5.232], ["Al", 0.715, 0.418, 5.878], ["Ni", 2.147, 2.342, 6.505], ["Al", 0.715, 4.264, 7.164], ["Ni", 2.147, 6.186, 7.803], ["Al", 0.715, 1.717, 8.427], ["Ni", 2.147, 3.637, 9.104], ["Al", 0.715, 5.551, 9.724], ["Ni", 2.147, 1.086, 10.337], ["Al", 0.715, 2.984, 11.028], ["Ni", 2.147, 4.9, 11.663], ["Al", 0.715, 0.434, 12.227], ["Ni", 2.147, 2.337, 12.947], ["Al", 0.715, 4.271, 13.6], ["Ni", 2.147, 6.145, 14.06], ["S", 2.147, 1.889, 15.123], ["Ni", 0.715, 0.455, 15.989], ["Al", 2.147, 4.834, 16.256], ["Ni", 0.715, 2.867, 16.897], ["Al", 2.147, 0.931, 17.847], ["Ni", 0.715, 5.366, 18.239], ["Al", 2.147, 3.489, 18.888], ["Ni", 0.715, 1.62, 19.677], ["Al", 2.147, 6.037, 20.232], ["Ni", 0.715, 4.128, 20.835], ["Al", 2.147, 2.22, 21.56], ["Ni", 0.715, 0.268, 22.16], ["Al", 2.147, 4.758, 22.791], ["Ni", 0.715, 2.845, 23.473], ["Al", 2.147, 0.92, 24.085], ["Ni", 0.715, 5.409, 24.725]], "upper_crystal": {"fills_the_heights_above_A": 25.048, "vectors_A": [[-2.8638, 0.0, 0.0], [0.0, -6.4036, 0.0], [0.0, 2.5614, 1.2807]], "atoms_A": [["Ni", 3.579, 1.571, 19.605], ["Al", 2.147, 2.211, 21.526]]}}, "run_times": ["r²SCAN relaxation between two leads, in our DFT code (54 atoms): 8 s on one H200.", "r²SCAN relaxation of a bicrystal and its third vector, in our DFT code, 4 runs (88 to 176 atoms): 36 to 171 s each on 32 vCPUs (AMD EPYC, Intel Xeon).", "r²SCAN relaxation between two leads, in our DFT code, 3 runs (54 to 216 atoms): 34 to 575 s each on 32 vCPUs (AMD EPYC, AMD EPYC 9755, Intel Xeon).", "r²SCAN transmission in our DFT code (312 atoms): 260 s on one H100.", "PBEsol transmission in our DFT code (312 atoms): 184 s on one H100.", "LAK transmission in our DFT code, 2 runs (78 to 312 atoms): 55 to 338 s each on one H100.", "r²SCAN transmission in our DFT code, 3 runs (78 to 156 atoms): 476 to 1,598 s each on 32 vCPUs (AMD EPYC, AMD EPYC 9755).", "PBEsol transmission in our DFT code, 3 runs (78 to 156 atoms): 381 to 4,149 s each on 32 vCPUs (Intel Xeon).", "LAK transmission in our DFT code, 2 runs (78 to 156 atoms): 537 to 3,918 s each on 32 vCPUs (AMD EPYC, AMD EPYC 9755).", "r²SCAN relaxation of a bicrystal and its third vector, in our DFT code, 2 runs (44 atoms): 28 to 85 s each on 16 vCPUs (Intel Xeon 6975P-C)."]}